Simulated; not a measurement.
{"formula": "TiOCl", "space_group": "Pmmn", "property": "the elastic constants, and the bulk, shear and Young's moduli", "method": {"name": "small strains, starting from the crystal as relaxed in optB88-vdW", "program": "VASP 6.6.1", "run_in": "optB88-vdW", "as_run": ["VASP strained the relaxed crystal, in optB88-vdW."], "by_quantity": ["bulk modulus: optB88-vdW, Hill's mean"], "in_general": "The cell is strained slightly along each independent direction, its atoms are relaxed, and the elastic constants are read from the stresses, in the ground state's own method and magnetic order. The moduli are Hill's means for a dense polycrystal at 0 K. They say how a perfect crystal gives at first, and nothing of when it yields or breaks. Our DFT code, VASP or ABINIT gives the forces and stresses, and our own scripts fit the constants to them. Outside our DFT code they also relax the atoms, and they correct VASP's stress for its cutoff."}, "notes": ["VASP strained the relaxed crystal, in optB88-vdW."], "caution": "Some of these results are doubtful; see the notes after them.", "structure": {"origin_choice": 2, "cell": {"a": 3.251, "b": 4.005, "c": 7.506}, "sites": [["Ti", "2a", 0.25, 0.25, 0.0931], ["O", "2b", 0.25, 0.75, 0.0792], ["Cl", "2b", 0.25, 0.75, 0.6683]], "relaxed_in": "optB88-vdW", "starting_structure": "a measured one from the Crystallography Open Database"}, "values": {"bulk_modulus_in_GPa": 42, "shear_modulus_in_GPa": 31, "Young's_modulus_in_GPa": 75}, "notes_on_the_results": {"notes": ["Elastic constants in GPa (atoms relaxed under strains of about 2%, x along a and y in the plane of a and b): C₁₁ = 151, C₁₂ = 7.0, C₁₃ = 18.0, C₂₂ = 223, C₂₃ = 18.6, C₃₃ = 32.3, C₄₄ = 16.9, C₅₅ = 16.0, C₆₆ = 43.6.", "A polycrystal, by Hill's mean: bulk modulus 42.5 GPa, shear modulus 31.3 GPa, Young's modulus 75.4 GPa, Poisson's ratio 0.20. The crystal is so anisotropic that the mean is only a rough guide, since Reuss's and Voigt's bounds put the bulk modulus between 30.1 and 54.8 GPa and the shear modulus between 23.2 and 39.5 GPa.", "A strain moves atoms by up to 0.07 Å, so a constant may depend on the strain's size."]}, "run_times": {"this_calculation": ["The learned potential PET-OMat, finite-difference Hessian to precondition DFT's relaxation, 7 runs (6 atoms): 8 to 14 s each on 4 vCPUs, summing to 82 s.", "VASP, optB88-vdW relaxation in a fixed cell for the elastic constants, 7 runs (6 atoms, 3,213 k-points): from 6.3 min (2 steps) to 52 min (8 steps) on 16 vCPUs, summing to 3.4 h.", "VASP, optB88-vdW single point for the elastic constants (6 atoms, 3,213 k-points): 4.3 min on 16 vCPUs (Intel Xeon).", "Together these used 56 vCPU-hours."]}}